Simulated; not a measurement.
{"formula": "C13H16BNO2", "space_group": "C2/c", "property": "orbital make-up of the electronic states", "method": {"name": "r²SCAN+rVV10, with Löwdin's projections of the states", "program": "our DFT code", "known_error": "In our tests on 61 crystals, our DFT code and VASP agreed within 0.05 eV on a centre and 1 point on a share nine times in ten, but another choice of orbitals often changes a share by 10 to 60% of itself, and typically moves a centre by 0.1 eV, or by 0.3 for an early metal's d and 0.7 for a metal's p."}, "notes": ["Our DFT code projects the states on free atoms' orbitals, made orthogonal by Löwdin's method, and our own script averages over energy, so counts and shares are approximate.", "A shell's centre is the mean energy of the middle 80% of its filled states, over all its element's atoms, and its marks are the means around their 10% and 90% points. Its count includes its share of the bonds, so a formally empty shell has one too.", "Energies are from the valence-band top, and states are counted down to −12 eV. A shell may have gaps between its marks, so its centre is a mean and needn't be a level. Weight in a distant band can pull a mark far out, and the centre too.", "The shares of the highest filled and the lowest empty state are means over any states that are degenerate with them. Those within 0.3 eV can differ, since a flatter band nearby can outweigh that state.", "The rest of the states lies in shells that aren't named, such as most elements' outer s, or in no orbital, as between the atoms.", "The remaining notes are on the crystal's structure and ground state.", "In a crystal of molecules, the gap in r²SCAN+rVV10 was typically 35 to 45% narrower than by G₀W₀ in our tests."], "caution": "Some of these results are doubtful; see the notes after them.", "structure": {"cell": {"a": 10.851, "b": 13.241, "c": 10.042, "beta": 120.77}, "sites": [["C", "4e", 0, 0.0821, 0.25], ["C", "4e", 0, 0.2925, 0.25], ["C", "4e", 0, 0.8895, 0.25], ["C", "8f", 0.0755, 0.2381, 0.3887], ["C", "8f", 0.0763, 0.1336, 0.3905], ["C", "8f", 0.0786, 0.4283, 0.8213], ["C", "8f", 0.1014, 0.3622, 0.9548], ["C", "8f", 0.1917, 0.4063, 0.7785], ["H", "8f", 0.0343, 0.3872, 1], ["H", "8f", 0.0758, 0.2837, 0.9173], ["H", "8f", 0.1349, 0.2786, 0.4972], ["H", "8f", 0.1365, 0.0917, 0.4975], ["H", "8f", 0.1775, 0.4527, 0.6816], ["H", "8f", 0.1888, 0.3268, 0.7482], ["H", "8f", 0.2135, 0.3659, 0.0479], ["H", "8f", 0.2025, 0.0785, 0.1209], ["B", "4e", 0, 0.4098, 0.25], ["O", "8f", 0.0985, 0.4661, 0.3727], ["N", "4e", 0, 0.9779, 0.25]], "relaxed_in": "r²SCAN+rVV10", "starting_structure": "a measured one from the Crystallography Open Database"}, "values": {"filled_shells": {"C 2p": {"electrons_per_atom": 2.9, "centre_eV": -3.75, "lower_mark_eV": -8.3, "upper_mark_eV": -0.7}, "H 1s": {"electrons_per_atom": 0.7, "centre_eV": -4.57, "lower_mark_eV": -10.5, "upper_mark_eV": -2.0}, "B 2p": {"electrons_per_atom": 1.3, "centre_eV": -4.03, "lower_mark_eV": -8.4, "upper_mark_eV": -1.7}, "O 2p": {"electrons_per_atom": 4.7, "centre_eV": -3.29, "lower_mark_eV": -7.7, "upper_mark_eV": -0.4}, "N 2p": {"electrons_per_atom": 3.3, "centre_eV": -4.41, "lower_mark_eV": -10.3, "upper_mark_eV": -2.1}}, "shares_within_0.3_eV_of_the_valence_band_top_percent": {"C 2p": 72, "O 2p": 23, "H 1s": 2, "N 2p": 2, "the rest": 1}, "shares_within_0.3_eV_of_the_conduction_band_bottom_percent": {"C 2p": 82, "B 2p": 7, "O 2p": 4, "N 2p": 3, "H 1s": 1, "the rest": 3}, "shares_of_the_highest_filled_state_percent": {"C 2p": 79, "O 2p": 15, "N 2p": 3, "H 1s": 2, "the rest": 1}, "shares_of_the_lowest_empty_state_percent": {"C 2p": 82, "B 2p": 7, "O 2p": 4, "N 2p": 3, "H 1s": 1, "the rest": 4}}, "ground_state": {"method": "r²SCAN+rVV10", "program": "our DFT code", "energy_above_hull_meV_per_atom": 209, "magnetic_order": "none"}, "notes_on_the_results": {"notes": ["What a shell has below the lowest energy that is counted, as in the 2s bands of N, O and F, is left out, so its count can be short. That limit may run through a band here, so the marks and centres of H 1s and N 2p may depend on it.", "The remaining notes are on the crystal's structure and ground state.", "Its volume ends 7% smaller than in the measured structure from which it began. The calculation leaves out thermal and zero-point expansion."]}, "run_times": {"this_property": ["Our DFT code, r²SCAN+rVV10 single point with density of states (66 atoms, 48 k-points, 448-point k-mesh for the density of states): 73 s on 16 vCPUs (AMD EPYC)."]}}